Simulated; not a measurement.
{"formula": "SnGeTe2", "space_group": "Pnma", "property": "Seebeck coefficient against doping and temperature", "of": {"carriers": "electrons"}, "method": {"name": "Boltzmann equation at a constant relaxation time, on HSE06's bands with spin–orbit coupling, as our own script fitted them to its levels and r²SCAN's", "program": "The DFT code and BoltzTraP2 26.3.1", "known_error": "In our tests on 16 doped crystals with gaps under 1 eV in r²SCAN, it missed 66 measured coefficients by 20 μV/K in the median, and nine in ten by under 70. Our checks add no k-points between the lines that a note describes, so a value can occasionally be off by several times what they show, above all where many bands cross near an edge, as in a supercell."}, "notes": ["The undoped values hang on the gap, and the coefficient above all on the assumption that electrons and holes have the same relaxation time. At 300 K they hold only for a perfect crystal, since a real one's defects can outnumber so few carriers.", "Each mass is that of one parabolic band with as many electrons and the same conductivity or Seebeck coefficient. Those are of the electrons alone, and count the undoped crystal's own among them.", "The values without an axis are for grains of all orientations side by side.", "While one sign of carrier conducts, the coefficient depends on how the relaxation time changes with energy, and not on its length. The second set of values has scattering in proportion to the density of states, which in doped crystals missed measurements by more, nearly always falling short, and sometimes had the wrong sign.", "Doping only moves the Fermi level in the static crystal's bands, which is crude at 10²¹ per cm³. Phonon drag and polarons are left out, and whether the crystal can be so doped or so heated isn't calculated."], "caution": "Some of these results are doubtful; see the notes after them.", "values": {"net_doping_per_cm3": [1e+18, 1e+19, 1e+20, 1e+21], "seebeck_coefficient_microvolt_per_K": {"300 K": [-456, -261, -97, -36], "600 K": [-359, -347, -167, -68], "900 K": [-160, -293, -222, -96]}, "seebeck_coefficient_with_scattering_by_density_of_states_microvolt_per_K": {"300 K": [-413, -221, null, 1], "600 K": [-385, -300, -122, 4], "900 K": [-220, -276, -157, -8]}, "seebeck_coefficient_by_axis_microvolt_per_K": {"a": {"300 K": [-461, -266, -100, -68], "600 K": [-94, -343, -171, -122], "900 K": [67, -169, -247, -162]}, "b": {"300 K": [-456, -261, -98, -41], "600 K": [-404, -350, -170, -72], "900 K": [-180, -306, -227, -97]}, "c": {"300 K": [-455, -260, -96, -26], "600 K": [-394, -345, -165, null], "900 K": [-219, -313, -214, null]}}, "conductivity_over_relaxation_time_1e18_per_ohm_m_s": {"300 K": [0.076, 0.76, 7.5, 66], "600 K": [0.12, 0.76, 7.4, 63], "900 K": [0.69, 1.0, 7.2, 59]}, "conductivity_over_relaxation_time_by_axis_1e18_per_ohm_m_s": {"a": {"300 K": [0.021, 0.21, 2.1, 21], "600 K": [0.046, 0.21, 2.1, 23], "900 K": [0.33, 0.37, 2.2, 25]}, "b": {"300 K": [0.079, 0.79, 7.8, 75], "600 K": [0.12, 0.78, 7.8, 72], "900 K": [0.69, 1.1, 7.6, 66]}, "c": {"300 K": [0.13, 1.3, 13, 100], "600 K": [0.19, 1.3, 12, null], "900 K": [1.0, 1.7, 12, null]}}, "undoped_seebeck_coefficient_microvolt_per_K": {"300 K": null, "600 K": -136, "900 K": -133}, "undoped_seebeck_coefficient_with_scattering_by_density_of_states_microvolt_per_K": {"300 K": -433, "600 K": -262, "900 K": -205}, "undoped_seebeck_coefficient_by_axis_microvolt_per_K": {"a": {"300 K": 515, "600 K": 219, "900 K": 97}, "b": {"300 K": -476, "600 K": -228, "900 K": -153}, "c": {"300 K": -335, "600 K": -214, "900 K": -197}}, "undoped_conductivity_over_relaxation_time_1e18_per_ohm_m_s": {"300 K": 0.00034, "600 K": 0.084, "900 K": 0.67}, "undoped_conductivity_over_relaxation_time_by_axis_1e18_per_ohm_m_s": {"a": {"300 K": 0.00023, "600 K": 0.048, "900 K": 0.34}, "b": {"300 K": 0.00028, "600 K": 0.077, "900 K": 0.67}, "c": {"300 K": 0.00051, "600 K": 0.13, "900 K": 1.0}}, "undoped_carriers_of_each_sign_per_cm3": {"300 K": 2700000000000000.0, "600 K": 7.1e+17, "900 K": 6.1e+18}, "fermi_level_above_the_conduction_band_bottom_eV": {"300 K": [-0.07, -0.01, 0.1, 0.4], "600 K": [-0.18, -0.08, 0.08, 0.39], "900 K": [-0.2, -0.15, 0.04, 0.36]}, "conductivity_mass_in_electron_masses": {"300 K": [0.37, 0.37, 0.38, 0.43], "600 K": [0.38, 0.38, 0.38, 0.45], "900 K": [0.39, 0.39, 0.4, 0.48]}, "seebeck_mass_in_electron_masses": {"300 K": [0.75, 0.74, 0.75, 1.2], "600 K": [0.76, 0.76, 0.77, 1.2], "900 K": [0.82, 0.82, 0.84, 1.1]}, "highest_power_factor_over_relaxation_time_1e10_W_per_m_K2_s": {"300 K": 8.7, "600 K": 29, "900 K": 54}, "doping_at_that_power_factor_per_cm3": {"300 K": 1e+21, "600 K": 1e+21, "900 K": 1e+21}, "seebeck_coefficient_at_that_power_factor_microvolt_per_K": {"300 K": -36, "600 K": -68, "900 K": -98}, "with_a_coefficient_of_at_least_100_microvolt_per_K": {"highest_power_factor_over_relaxation_time_1e10_W_per_m_K2_s": {"300 K": 7.3, "600 K": 23, "900 K": 54}, "doping_at_that_power_factor_per_cm3": {"300 K": 6e+19, "600 K": 3e+20, "900 K": 9e+20}, "seebeck_coefficient_at_that_power_factor_microvolt_per_K": {"300 K": -131, "600 K": -101, "900 K": -101}}, "gap_of_these_bands_eV": 0.47}, "structure": {"cell": {"a": 6.444, "b": 4.175, "c": 19.996}, "sites": [["Sn", "4c", 0.156, 0.25, 0.057], ["Ge", "4c", 0.3279, 0.25, 0.8365], ["Te", "4c", 0.1172, 0.25, 0.4266], ["Te", "4c", 0.3943, 0.25, 0.6592]], "relaxed_in": "r²SCAN+rVV10", "starting_structure": "a calculated one from the Alexandria database"}, "ground_state": {"method": "r²SCAN+rVV10", "program": "dft", "energy_above_hull_meV_per_atom": 109, "magnetic_order": "none"}, "notes_on_the_results": {"notes": ["The bands are r²SCAN's, corrected by a fit to HSE06's own levels at 36 k-points. Near the edges the fit misses a point that is left out of it by about 6 meV, on average.", "The bands have a gap of 0.47 eV, against a gap of 0.26 eV in r²SCAN with spin–orbit coupling. HSE06 was made self-consistent on a thin k-mesh, which can widen a narrow gap by about 0.05 eV.", "The sums count the calculated bands' states within 1.2 eV of the band edges, with BoltzTraP2's limit on the Fermi function's argument (fd._FD_XMAX) set to 60. For the second set, our script finds the mean squared velocity at each energy in bins of 0.005 meV, on up to eight randomly shifted k-meshes.", "BoltzTraP2 interpolated the bands from 1,702 k-points that symmetry leaves distinct, and misses further points near the edges by about 1 meV. The crystal's lattice planes lie up to 20.0 Å apart, so each k-point near a band edge was put on a line of 16 across the zone, at right angles to those planes. As a check, the sums were repeated with lines of half as many, and with a Fourier series that is smoother from one line to the next, each time with other random shifts. That changes the given tables of Seebeck coefficients and conductivities by 5% or less, with a coefficient's size taken as at least 86 μV/K and at most 500. Any that it changes by over 5%, or doesn't give, is null, as is an axis's coefficient wherever its conductivity is. So is any mass or power factor that rests on one, or itself changes by over 10%, or whose best doping isn't settled.", "The undoped crystal's own electrons and holes change the coefficient by 10 μV/K or more up to 10¹⁸ per cm³ at 600 K and up to 10¹⁹ at 900 K, and the second set's often at heavier doping and lower temperature too. Those values hang on the gap, and on giving electrons and holes the same relaxation time.", "The highest power factor is sought among the dopings of 10¹⁷ to 10²¹ per cm³ that give the coefficient the carriers' own sign, and leave the Fermi level within 0.5 eV of the gap. At 300 and 600 K it is still rising at one of those limits. At 300, 600 and 900 K its coefficient is under 100 μV/K in size, so the carriers' own conduction of heat would leave a poor thermoelectric.", "The remaining notes are on the crystal's structure and ground state.", "Another structure of this formula, one from Alexandria in space group R-3m, lies 73 meV per atom below the crystal.", "In r²SCAN+rVV10, a gap as narrow as this crystal's is often half the real one, or less."]}, "run_times": {"this_property": ["r²SCAN single point, 2 runs (16 atoms): 15 s (18 k-points) and 26 s (80 k-points) on 4 vCPUs (AMD EPYC).", "r²SCAN single point with band energies, 5 runs (16 atoms, 48 k-points): from 13 s (bands at 30 k-points) to 24 s (bands at 44 k-points) on 16 vCPUs (AMD EPYC), summing to 86 s.", "r²SCAN+SOC single point with band energies, 10 runs (16 atoms, 40 k-points): from 16 s (bands at 6 k-points) to 71 s (bands at 61 k-points) on 16 vCPUs, summing to 7.9 min.", "Gaussian-process model of a hybrid's correction to the bands, 3 runs: 1 to 2 s each on 4 vCPUs (Intel Xeon), summing to 4 s.", "HSE06+SOC single point with band energies, 5 runs (16 atoms, 12 k-points, bands at 6 k-points, light settings): 1.7 to 2.3 min each on 32 vCPUs (AMD EPYC), summing to 10 min.", "r²SCAN+SOC single point with band energies, 23 runs (16 atoms, 40 k-points): from 52 s to 5.4 min (both of those: bands at 61 k-points) on 16 vCPUs (Intel Xeon), summing to 59 min.", "BoltzTraP2, band interpolation and Boltzmann transport, 3 runs (16 atoms, 14 bands): from 22 s (941 irreducible k-points) to 63 s (1,702 irreducible k-points) on 4 vCPUs (AMD EPYC), summing to 2.1 min.", "Together these used 24 vCPU-hours."]}}